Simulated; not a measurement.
{"material": "amorphous SiO₂/largely crystalline HfO₂ with an oxide layer of 75% Sr and 25% Ca", "family": "dipole layers between amorphous silica and largely crystalline hafnia", "design": {"dopant": "Sr", "codopant": "Ca", "share": 25}, "added_cations_1e14_per_cm2": {"Ca": 1.81, "Sr": 5.44}, "method": "Learned potentials made this structure. NEP89 quenched the two films, and PET-MAD relaxed them, and then, with every mass set to 25 u, melted the middle of the stack at 5000 K, held it at 3200 K for 4.5 ps, cooled it to 1400 K in 9 ps and then to 100 K, and relaxed it. r²SCAN at 500 eV (PAW, Γ point, dipole correction) then relaxed it for up to 12 steps, towards 0.12 eV/Å. Atoms tagged 0 stayed where the potentials put them, and those tagged 2 moved as one body. The undoped stacks' and crystalline oxides' values were calculated beforehand in the DFT code, with the same PAW files. A threshold shift is the vacuum step of a blank, which is the same stack with a layer of HfO₂, less this stack's.", "check_against_measurements": "This method missed its check: for six elements, differences between mean shifts were 0.32 V off, where 0.25 was allowed and predicting no change gives 0.44. That supports a large change's direction, and not its size. The other quantities are unchecked. No measured shift was compared for Ca. Measured with Sr alone, in other stacks: the most negative of five caps of unknown dose (Kirsch et al., Applied Physics Letters, 2008), whose shifts were 0.25 to 0.6 V in size (Sivasubramani et al., VLSI Symposium 2007).", "limits": "There is no silicon channel, gate metal or fixed charge, and the layer was put at the interface by hand. The potentials have no explicit long-range electrostatics. PET-MAD's energies favour large dipoles more than r²SCAN's do, so it probably exaggerates differences between layers. The slab's free faces can set its gap. The melt's height is fixed by an assumed volume for each oxide, which the added thickness mostly repeats.", "note": "This is one small glass. Its step scatters from glass to glass by 0.6 to 1.2 V, depending on the layer, so only the mean of many is a prediction. A state's shares are as the DFT code divides it among the atoms, and another division would give other shares.", "zero_of_the_shifts": "The blank only adds HfO₂ to HfO₂, which should shift nothing, yet its vacuum step lies 0.26 ± 0.05 V from that of the stack with no layer, for an unknown cause. So the zero of these shifts is unsure by about that much, and those from the blank were mostly more negative than the measured ones.", "threshold_shift_of_all_cells_V": {"mean": -1.085, "standard_error": 0.088, "cells": 127, "mean_from_the_stack_with_no_layer": -0.816}, "r2SCAN": {"vacuum_step_hafnia_less_silica_eV": 0.151, "slab_gap_eV": 3.087, "highest_filled_state_shares": {"O": 0.94, "Si": 0.0, "Hf": 0.04, "Sr": 0.01, "Ca": 0.0}, "lowest_empty_state_shares": {"O": 0.56, "Si": 0.4, "Hf": 0.0, "Sr": 0.04, "Ca": 0.0}, "threshold_shift_V": -1.441, "largest_force_left_eV_per_angstrom": 0.114, "dopants": {"Ca": {"effective_coordination_number": 5.41, "oxygen_bond_angstrom": 2.341, "share_of_its_oxygens_on_Si": 0.27, "share_of_its_oxygens_on_Hf": 0.73}, "Sr": {"effective_coordination_number": 5.12, "oxygen_bond_angstrom": 2.51, "share_of_its_oxygens_on_Si": 0.64, "share_of_its_oxygens_on_Hf": 0.4}}, "Si_O_Si_bridges": 42, "oxygens_on_one_Si": 11, "O_O_bonds": 0}, "structure_from_the_learned_potentials": {"cell_angstrom": [10.5, 10.5, 29.0], "elements": "O Si O Si O O O Si Si Si Si O O O O O O O Si O O O O O O O O Si Si O O O Si Si Si Si O O O O O Si O Si Si O O Si O O O Si Si Si O O Si O O O O O O O O O O Si Si O O Si O O O Hf Hf O O O O Hf Hf O O Hf O O O Hf Hf O Hf O O O O O O Hf Hf Hf O Hf Hf O O O O O O O O O Hf Hf Hf O O O O Hf Hf O O O Hf O O Hf O Hf Hf O Hf O O O O Hf O O O O Sr O O Sr Ca O O Sr O O Ca Sr O Sr Sr O", "tags": "0001110010001000011100110010001011000011000011100001111111001111101111101221112211222212211111211122221112111111111222212222221111212121221222221111111111111111", "positions_angstrom": [[5.39, 8.342, 5.858], [2.246, 3.444, 5.942], [2.34, 6.485, 7.926], [0.828, 7.093, 14.133], [8.552, 3.13, 10.491], [3.818, 8.355, 12.423], [1.194, 2.421, 5.224], [0.856, 8.887, 6.44], [7.116, 2.626, 10.978], [4.861, 2.137, 6.556], [2.404, 6.354, 6.297], [0.125, 1.775, 7.549], [10.165, 7.841, 9.458], [1.341, 10.381, 6.003], [5.27, 7.155, 8.174], [6.27, 3.005, 6.568], [5.158, 4.375, 8.417], [3.952, 3.328, 10.559], [1.313, 1.136, 11.244], [5.316, 3.745, 15.096], [3.773, 2.955, 5.649], [7.704, 4.504, 8.452], [8.528, 10.162, 13.214], [4.344, 2.367, 13.084], [3.962, 6.274, 5.928], [1.108, 8.76, 8.038], [2.287, 7.637, 10.351], [6.443, 4.4, 7.421], [5.823, 9.786, 6.472], [7.312, 9.922, 5.883], [8.63, 9.518, 10.649], [1.628, 7.661, 5.702], [5.181, 2.234, 14.54], [7.075, 0.033, 13.998], [0.986, 2.712, 8.529], [5.941, 8.342, 9.029], [6.418, 5.698, 6.429], [5.719, 9.681, 8.1], [2.09, 10.171, 11.346], [9.752, 7.43, 14.322], [4.353, 1.982, 8.108], [0.433, 1.247, 6.046], [5.031, 0.62, 5.998], [8.786, 10.09, 6.436], [8.778, 0.247, 11.702], [5.549, 8.58, 10.567], [1.201, 8.082, 12.746], [1.553, 7.498, 8.94], [9.752, 8.802, 6.172], [9.444, 0.815, 5.584], [1.853, 4.984, 5.607], [4.581, 3.642, 12.098], [8.993, 4.391, 9.573], [2.359, 8.61, 11.759], [10.22, 0.837, 11.42], [3.778, 4.895, 12.626], [5.473, 8.391, 12.229], [6.2, 2.289, 9.71], [0.121, 3.906, 9.177], [8.699, 10.322, 8.051], [7.568, 8.028, 8.92], [6.248, 3.677, 11.89], [7.272, 10.03, 15.498], [9.29, 5.575, 10.561], [1.558, 1.808, 9.756], [2.088, 3.343, 7.541], [1.782, 7.47, 15.399], [8.915, 8.93, 9.128], [4.84, 3.007, 9.24], [7.496, 1.204, 11.614], [1.668, 2.213, 12.356], [5.295, 6.881, 6.572], [8.8, 3.812, 19.605], [7.734, 0.436, 23.772], [7.406, 9.186, 21.958], [7.337, 3.924, 18.227], [7.332, 0.388, 18.546], [8.495, 9.037, 18.248], [10.175, 0.441, 23.721], [4.878, 9.193, 21.762], [0.825, 0.436, 20.116], [2.139, 3.918, 18.267], [1.044, 3.936, 22.247], [2.484, 3.935, 23.774], [4.925, 7.441, 23.72], [8.88, 5.687, 23.347], [0.82, 3.842, 20.108], [7.734, 3.936, 23.776], [2.157, 2.186, 21.959], [9.918, 2.116, 19.684], [7.04, 7.45, 18.099], [3.531, 0.41, 19.995], [10.125, 2.744, 16.474], [6.065, 0.485, 20.128], [2.484, 0.436, 23.773], [10.493, 1.288, 15.293], [0.676, 9.545, 17.952], [0.727, 5.411, 18.056], [7.406, 2.188, 21.96], [3.629, 5.686, 23.348], [3.63, 9.185, 23.347], [6.294, 3.938, 22.248], [3.373, 5.436, 17.736], [10.069, 5.567, 19.614], [10.044, 9.289, 19.578], [2.156, 9.186, 21.959], [6.226, 2.171, 18.166], [0.752, 2.156, 18.136], [3.519, 3.948, 19.84], [6.052, 7.454, 19.994], [8.802, 1.74, 17.854], [6.049, 3.903, 20.103], [8.523, 6.206, 18.583], [3.519, 7.395, 19.624], [4.725, 2.229, 19.639], [1.043, 0.437, 22.248], [8.88, 2.187, 23.349], [10.175, 3.942, 23.717], [10.129, 2.194, 21.763], [8.75, 0.422, 20.011], [7.735, 7.436, 23.773], [1.044, 7.437, 22.245], [8.88, 9.186, 23.348], [2.484, 7.435, 23.771], [10.128, 9.196, 21.761], [10.128, 5.695, 21.762], [4.561, 9.119, 19.621], [6.503, 7.35, 16.244], [5.959, 9.357, 18.129], [4.609, 5.652, 19.517], [2.156, 5.685, 21.959], [2.194, 0.465, 18.504], [6.294, 7.437, 22.247], [1.524, 3.538, 16.123], [6.293, 0.436, 22.247], [6.651, 1.601, 14.12], [7.407, 5.686, 21.961], [10.175, 7.442, 23.718], [0.406, 7.467, 19.999], [3.629, 2.186, 23.349], [4.879, 2.192, 21.765], [4.924, 3.941, 23.72], [4.925, 0.438, 23.719], [4.878, 5.695, 21.763], [4.92, 9.336, 15.9], [5.893, 9.722, 13.146], [6.064, 5.487, 18.074], [9.636, 9.464, 15.799], [2.136, 1.853, 14.541], [3.335, 9.437, 17.87], [3.316, 2.122, 18.089], [3.138, 5.21, 15.115], [1.105, 5.584, 13.638], [6.407, 7.2, 12.719], [1.98, 7.421, 17.827], [8.812, 7.348, 12.003], [8.445, 3.998, 16.483], [1.521, 4.568, 11.587], [7.042, 5.496, 14.9], [4.24, 1.167, 15.311]]}, "structure_after_r2SCAN": {"cell_angstrom": [10.5, 10.5, 29.0], "elements": "O Si O Si O O O Si Si Si Si O O O O O O O Si O O O O O O O O Si Si O O O Si Si Si Si O O O O O Si O Si Si O O Si O O O Si Si Si O O Si O O O O O O O O O O Si Si O O Si O O O Hf Hf O O O O Hf Hf O O Hf O O O Hf Hf O Hf O O O O O O Hf Hf Hf O Hf Hf O O O O O O O O O Hf Hf Hf O O O O Hf Hf O O O Hf O O Hf O Hf Hf O Hf O O O O Hf O O O O Sr O O Sr Ca O O Sr O O Ca Sr O Sr Sr O", "tags": "0001110010001000011100110010001011000011000011100001111111001111101111101221112211222212211111211122221112111111111222212222221111212121221222221111111111111111", "positions_angstrom": [[5.39, 8.342, 5.858], [2.246, 3.444, 5.942], [2.34, 6.485, 7.926], [0.912, 6.986, 13.953], [8.591, 3.078, 10.464], [3.787, 8.18, 12.391], [1.194, 2.421, 5.224], [0.856, 8.887, 6.44], [7.179, 2.528, 10.956], [4.861, 2.137, 6.556], [2.404, 6.354, 6.297], [0.125, 1.775, 7.549], [10.181, 7.782, 9.408], [1.341, 10.381, 6.003], [5.27, 7.155, 8.174], [6.27, 3.005, 6.568], [5.158, 4.375, 8.417], [3.982, 3.282, 10.514], [1.31, 1.065, 11.231], [4.946, 3.212, 15.013], [3.773, 2.955, 5.649], [7.704, 4.504, 8.452], [8.394, 9.916, 13.212], [4.401, 1.986, 12.776], [3.962, 6.274, 5.928], [1.108, 8.76, 8.038], [2.296, 7.609, 10.334], [6.443, 4.4, 7.421], [5.823, 9.786, 6.472], [7.312, 9.922, 5.883], [8.659, 9.419, 10.661], [1.628, 7.661, 5.702], [4.963, 1.754, 14.344], [6.938, -0.27, 14.034], [0.986, 2.712, 8.529], [5.941, 8.342, 9.029], [6.418, 5.698, 6.429], [5.719, 9.681, 8.1], [2.163, 10.138, 11.276], [9.855, 7.272, 14.255], [4.353, 1.982, 8.108], [0.433, 1.247, 6.046], [5.031, 0.62, 5.998], [8.786, 10.09, 6.436], [8.781, 0.104, 11.769], [5.478, 8.587, 10.527], [1.186, 8.147, 12.707], [1.553, 7.498, 8.94], [9.752, 8.802, 6.172], [9.444, 0.815, 5.584], [1.853, 4.984, 5.607], [4.629, 3.409, 12.06], [8.986, 4.37, 9.565], [2.367, 8.578, 11.715], [10.252, 0.665, 11.523], [3.913, 4.665, 12.679], [5.428, 8.176, 12.129], [6.246, 2.259, 9.682], [0.121, 3.906, 9.177], [8.699, 10.322, 8.051], [7.56, 8.019, 8.898], [6.308, 3.539, 11.915], [7.039, 9.726, 15.542], [9.235, 5.567, 10.531], [1.511, 1.778, 9.75], [2.088, 3.343, 7.541], [1.982, 7.21, 15.15], [8.925, 8.884, 9.129], [4.889, 2.986, 9.221], [7.562, 1.121, 11.602], [1.68, 2.159, 12.312], [5.295, 6.881, 6.572], [8.427, 3.172, 19.048], [7.361, -0.183, 23.263], [7.032, 8.567, 21.45], [6.926, 3.411, 17.71], [6.959, -0.22, 17.881], [8.147, 8.359, 17.772], [9.801, -0.178, 23.212], [4.504, 8.573, 21.254], [0.423, -0.157, 19.64], [1.764, 3.325, 17.89], [0.67, 3.317, 21.739], [2.11, 3.316, 23.265], [4.551, 6.822, 23.212], [8.506, 5.067, 22.839], [0.442, 3.253, 19.618], [7.36, 3.317, 23.268], [1.783, 1.567, 21.451], [9.518, 1.483, 19.175], [6.643, 6.856, 17.569], [3.156, -0.153, 19.57], [9.784, 2.323, 16.053], [5.694, -0.144, 19.559], [2.111, -0.184, 23.265], [10.223, 0.926, 14.832], [0.34, 8.964, 17.542], [0.281, 4.763, 17.542], [7.033, 1.568, 21.452], [3.255, 5.066, 22.84], [3.256, 8.565, 22.839], [5.92, 3.318, 21.74], [2.942, 4.913, 17.41], [9.646, 4.945, 19.108], [9.641, 8.682, 19.116], [1.783, 8.567, 21.45], [5.9, 1.594, 17.643], [0.412, 1.58, 17.667], [3.179, 3.327, 19.398], [5.706, 6.846, 19.488], [8.518, 1.1, 17.262], [5.704, 3.314, 19.581], [8.072, 5.535, 18.085], [3.17, 6.839, 19.225], [4.402, 1.624, 19.134], [0.669, -0.183, 21.74], [8.506, 1.568, 22.84], [9.801, 3.322, 23.209], [9.755, 1.574, 21.255], [8.341, -0.179, 19.424], [7.361, 6.817, 23.264], [0.67, 6.817, 21.737], [8.506, 8.567, 22.839], [2.11, 6.816, 23.263], [9.754, 8.576, 21.253], [9.754, 5.076, 21.254], [4.226, 8.561, 19.146], [6.069, 6.787, 15.697], [5.574, 8.715, 17.604], [4.238, 5.079, 19.075], [1.783, 5.066, 21.45], [1.844, -0.102, 18.097], [5.92, 6.817, 21.739], [1.246, 3.068, 15.74], [5.92, -0.184, 21.738], [6.528, 1.287, 14.086], [7.033, 5.066, 21.453], [9.802, 6.822, 23.21], [0.008, 6.84, 19.474], [3.256, 1.566, 22.841], [4.505, 1.573, 21.256], [4.55, 3.321, 23.212], [4.551, -0.181, 23.211], [4.504, 5.076, 21.255], [4.39, 8.656, 15.43], [5.847, 9.41, 13.127], [5.621, 4.933, 17.551], [9.441, 9.196, 15.605], [1.912, 1.392, 14.423], [2.971, 8.882, 17.457], [2.965, 1.534, 17.601], [2.931, 4.786, 14.973], [1.121, 5.537, 13.3], [6.344, 6.926, 12.44], [1.613, 6.873, 17.532], [8.79, 7.233, 12.051], [8.068, 3.487, 15.98], [1.668, 4.434, 11.417], [6.612, 4.916, 14.393], [4.014, 0.581, 14.896]]}, "run_times": ["melt and quench of 2 cells with the learned potential PET-MAD, 64 runs (160 atoms): 2,532 to 5,174 s each on 4 vCPUs (AMD EPYC, Intel Xeon).", "r²SCAN relaxation, 127 runs (160 atoms): 103 to 1,049 s each on 16 vCPUs (AMD EPYC, Intel Xeon).", "HSE06 single point, 4 runs (160 atoms): 415 to 643 s each on 16 vCPUs (AMD EPYC)."]}